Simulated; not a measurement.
{"film": "amorphous In–Ga oxide (In:Ga = 1:1)", "defect": "one added H", "method": "Plane-wave PAW DFT in VASP 6.6.1, with the potentials In_d, Ga_d_GW, Zn, O and H, at 450 eV, in a periodic amorphous cell of about 72 metal atoms, made self-consistent at the one k-point (¼, ¼, ¼). Each run begins with a rough one in PBEsol, which in a charged cell gives a BRMIX warning, as it starts from neutral atoms. Every run is a single point at a structure that r²SCAN relaxed in our DFT code, in a cell that a learned potential had quenched. A defect's structure is a minimum from a search about one site. It needn't be the lowest there, nor its charge the stable one. The cell has one defect for about 100 O, and a uniform background cancels any charge. Its O are matched to the perfect film's by the least movement, which also names any vacant site, and a distance from the defect is from the nearest of that site and its H. The O K edge is the absorption of X-rays by one O's 1s electron, in the dipole approximation, as the mean of three polarisations. The cell is made self-consistent, without spin, with a whole 1s electron or half of one taken from that O and from the cell, in the meta-GGA r²SCAN or LAK. With that density held, the empty levels are found at four special k-points. A line's energy is its level, plus the cost in total energy of the whole hole in the same functional, plus one constant for each method, which puts crystalline ZnO's highest peak at 537.6 eV, the median of seven published spectra, which span 1.1 eV. Lines are Gaussians, 1 eV wide at half height, and there are no vibrations or excitations of a second electron. Everything is for 528 to 548 eV. The edge is where the cross-section first reaches 0.25 Mb, the mean energy is weighted by it, and a peak is a maximum that stands out by 3% of the highest. An initial-state shift is the depth of r²SCAN's 1s level with no hole, less the mean in the perfect cell. For that, the levels of the half of the atoms that lie furthest from the defect are aligned with the perfect cell's. The O is the hydroxyl's, or at a vacancy the one within 4 Å whose level the vacancy changes most, up or down. It's compared with the O at the same site of the perfect film. A film's spectrum would be the mean over all its O. The initial-state shifts aren't corrected for the charged defect's periodic images or background. In, Ga and Zn count as bonded to O within 2.65, 2.35 and 2.5 Å, and to H within 2.45, 2.2 and 2.25, and H to O within 1.3.", "film's_making": "The film is modelled by 8 cubic, periodic and stoichiometric cells of 180 atoms, with no surface and no hydrogen of their own. A learned potential cooled each from a melt, at 10 K/ps from 1,900 to 700 K, at no pressure. r²SCAN relaxed the cells to zero pressure, though a cube keeps a shear stress of about 1 GPa, and aged them: it put a vacancy (neutral, and +2) or a proton at each O, or a hydride beside each metal atom, relaxed, undid that and relaxed again, and kept any form that was over 0.04 eV lower with no O–O or metal–metal bond. A wider search can still find lower ones. A sputtered or ALD film isn't made so, and its structure may differ.", "known_errors": "At three sites in r²SCAN with a whole hole, a 3×3×3 mesh in place of the four k-points changed the cross-section by 1% on average, and moved the edge and peaks by at most 0.1 eV, though a faint peak can come or go. No larger cell was tried, and no second code has repeated a spectrum.", "lab_check": "Six measured peaks of crystalline β-Ga₂O₃, In₂O₃ and Mg(OH)₂ were compared with our nearest ones. On the scale that we had fixed beforehand, from the highest peaks of ZnO and MgO, r²SCAN's with a whole hole were 1.0 eV off on average, or 30% of the peaks' spacing, which misses our bar of 15%. That matched different peaks of MgO, so after seeing the spectra we set the scale here on ZnO alone. On it the miss is 0.5 eV (15%) with a whole hole in either functional, which is no fresh test. Half a hole does as well on the oxides, but gives no separate first peak in the hydroxide. The heights weren't checked, and we found no measured spectrum of a film like these or of a defect.", "series": "O K edges: added H atoms in amorphous In–Ga oxide (In:Ga = 1:1)", "cell": {"name": "cell 3, site 88", "atoms_with_no_defect": "In36 Ga36 O108", "side_Å": 13.2, "film's_density_g/cm³": 6.02}, "charge": "+1", "hydrogen_is": "a hydroxyl", "atoms_within_4_Å_of_the_defect_or_described_below,_by_their_numbers_in_this_cell,_xyz_in_Å": "H 180: 0.00 0.00 0.00; O 164: -0.87 0.20 -0.40; O 127: 1.36 -0.97 0.45; In 2: 0.60 -2.34 -1.10; Ga 50: -1.45 2.14 -0.65; In 34: -2.51 -0.99 0.13; O 179: -0.95 -2.54 0.41; Ga 61: 2.63 0.28 0.92; O 151: 2.07 1.91 0.21; In 33: 0.32 -1.93 2.08; O 178: -0.35 0.10 2.86; O 112: -0.83 2.59 1.06; O 150: -0.54 2.08 -2.23; Ga 65: -1.56 1.41 2.28; O 88: -0.35 -1.60 -2.83; O 76: -2.86 0.17 1.84; O 163: 2.05 0.82 -2.68; In 8: -0.03 0.44 -3.47; O 86: -3.17 1.37 -0.80; Ga 36: 2.64 2.20 -1.58; O 141: 2.57 0.25 2.80; Ga 46: 1.10 0.96 3.64; In 0: 1.19 3.58 1.32", "about_this_form": ["A wider search in r²SCAN has since found a lower form at this site and charge.", "The film doesn't go back once this defect is undone, so its changes include a lasting rearrangement."], "O": "atom 164", "is": "a hydroxyl's O", "neighbours_(and_how_many_O_each_metal_has)": "Ga at 2.04 Å (5 O), In at 2.09 Å (6 O); H at 0.982 Å", "from_the_defect_Å": 0.98, "in_the_perfect_film": "Ga at 1.84 Å (4 O), In at 2.08 Å (5 O), In at 2.10 Å (5 O)", "moved_from_there_Å": 0.38, "initial-state_shift_in_r²SCAN_eV": -0.06, "of_which_the_change_from_the_perfect_film_eV": 0.32, "absorption_in_the_perfect_film": {"cross-section_in_Mb_at_every_0.5_eV_from_528_eV": {"r²SCAN, whole hole": "0.00 0.00 0.00 0.00 0.00 0.02 0.05 0.14 0.31 0.61 0.81 0.78 0.73 0.66 0.50 0.46 0.59 0.77 0.81 0.80 0.87 0.93 0.93 0.84 0.71 0.61 0.55 0.53 0.47 0.41 0.38 0.33 0.30 0.30 0.31 0.32 0.34 0.37 0.35 0.33 0.34", "r²SCAN, half a hole": "0.00 0.00 0.00 0.00 0.02 0.05 0.09 0.17 0.34 0.60 0.74 0.74 0.72 0.65 0.52 0.50 0.63 0.76 0.79 0.85 0.96 1.05 1.10 1.07 0.96 0.85 0.82 0.73 0.61 0.53 0.45 0.40 0.39 0.40 0.40 0.41 0.43 0.39 0.37 0.39 0.41", "LAK, whole hole": "0.00 0.00 0.00 0.00 0.00 0.02 0.06 0.14 0.32 0.61 0.79 0.77 0.73 0.63 0.47 0.45 0.58 0.75 0.79 0.75 0.82 0.90 0.92 0.82 0.68 0.59 0.53 0.51 0.46 0.40 0.38 0.32 0.29 0.30 0.31 0.32 0.35 0.37 0.35 0.32 0.34"}, "peaks_in_eV_(and_Mb)": {"r²SCAN, whole hole": "533.1 (0.82), 538.8 (0.94), 546.6 (0.37)", "r²SCAN, half a hole": "533.2 (0.75), 539.1 (1.10), 546.0 (0.43)", "LAK, whole hole": "533.1 (0.80), 536.8 (0.80), 538.8 (0.92), 546.4 (0.37)"}, "edge_eV": {"r²SCAN, whole hole": 531.87, "r²SCAN, half a hole": 531.77, "LAK, whole hole": 531.85}, "mean_energy_eV": {"r²SCAN, whole hole": 538.73, "r²SCAN, half a hole": 539.05, "LAK, whole hole": 538.73}}, "absorption_with_the_defect": {"cross-section_in_Mb_at_every_0.5_eV_from_528_eV": {"r²SCAN, whole hole": "0.00 0.00 0.00 0.00 0.00 0.00 0.01 0.03 0.08 0.14 0.25 0.39 0.45 0.41 0.44 0.53 0.68 0.90 0.97 0.92 0.95 1.18 1.29 1.14 0.99 0.91 0.82 0.70 0.64 0.60 0.47 0.36 0.29 0.26 0.25 0.26 0.32 0.40 0.47 0.53 0.52", "r²SCAN, half a hole": "0.00 0.00 0.00 0.00 0.00 0.01 0.03 0.06 0.10 0.17 0.30 0.41 0.42 0.40 0.40 0.38 0.45 0.60 0.68 0.62 0.61 0.89 1.29 1.36 1.26 1.25 1.13 1.01 1.08 1.03 0.77 0.54 0.41 0.35 0.31 0.33 0.39 0.48 0.55 0.59 0.61", "LAK, whole hole": "0.00 0.00 0.00 0.00 0.00 0.00 0.01 0.03 0.07 0.13 0.22 0.36 0.45 0.43 0.46 0.57 0.71 0.89 0.97 0.94 0.92 1.06 1.19 1.09 0.97 0.91 0.83 0.69 0.61 0.58 0.49 0.39 0.31 0.26 0.24 0.25 0.30 0.38 0.46 0.53 0.53"}, "peaks_in_eV_(and_Mb)": {"r²SCAN, whole hole": "533.9 (0.45), 536.9 (0.98), 538.9 (1.29)", "r²SCAN, half a hole": "533.7 (0.43), 537.0 (0.68), 539.3 (1.38), 542.2 (1.10)", "LAK, whole hole": "537.0 (0.97), 539.0 (1.19)"}, "edge_eV": {"r²SCAN, whole hole": 533.0, "r²SCAN, half a hole": 532.83, "LAK, whole hole": 533.12}, "mean_energy_eV": {"r²SCAN, whole hole": 539.7, "r²SCAN, half a hole": 540.34, "LAK, whole hole": 539.72}}, "change_from_the_perfect_film_eV": {"edge": {"r²SCAN, whole hole": 1.13, "r²SCAN, half a hole": 1.06, "LAK, whole hole": 1.27}, "mean energy": {"r²SCAN, whole hole": 0.97, "r²SCAN, half a hole": 1.29, "LAK, whole hole": 0.99}}, "run_times": ["r²SCAN ground state, with core levels and field gradients, in VASP, 2 runs (180 to 181 atoms): 501 to 940 s each on 16 vCPUs (Intel Xeon).", "r²SCAN single point with a core hole, and its absorption at that density, in VASP, 2 runs (180 to 181 atoms): 2,346 to 2,381 s each on 16 vCPUs (AMD EPYC, Intel Xeon).", "r²SCAN single point with half a core hole, and its absorption at that density, in VASP, 2 runs (180 to 181 atoms): 1,925 to 2,847 s each on 16 vCPUs (AMD EPYC).", "LAK single point with a core hole, and its absorption at that density, in VASP, 2 runs (180 to 181 atoms): 2,638 to 2,720 s each on 16 vCPUs (AMD EPYC, Intel Xeon).", "LAK ground state, with core levels and field gradients, in VASP, 2 runs (180 to 181 atoms): 693 to 1,053 s each on 16 vCPUs (AMD EPYC, Intel Xeon)."]}